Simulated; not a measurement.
{"capacitor": "A film of wurtzite Al₀.₈₆B₀.₁₄N (0001), 8 cation planes thick, at the polar bulk's lattice, between N-ended WN(0001) electrodes", "model": "It's a periodic stack at 0 K, which starts as one domain with abrupt, coherent interfaces, though the search may move their outermost anions. One slab of the electrode joins the film's top to the next image's bottom, which shorts the capacitor. The cell's area is 55.8 Å², each plane has 7 of the film's cations, and the electrodes are strained onto it. The alloy is one ordered arrangement, with the same composition in every layer, and its rarer cations in zigzag chains of neighbours across the film, so its gap can differ from a random alloy's. Unless a change is named, the film starts stoichiometric, in whole bilayers. Polarisation is counted from the flat, layered form's, so it points to the metal-polar face.", "method": "Plane-wave PAW DFT in VASP 6.6.1 at 520 eV, with 4 irreducible k-points, Gaussian smearing of 0.15 eV and no spin. For each face the learned potential PET-MAD proposed structures, from a basin-hopping search of the registry and the outermost atoms' places, at one orientation of the electrode. Where it found several low ones, they were ranked by three DFT steps each, in a film of 6 cation planes whose middle was held as in the bulk. The whole stack's atoms and its third cell vector were then relaxed in r²SCAN+rVV10, with PET-MAD proposing the steps. Every other method is a single point on that structure. A barrier is the distance from the Fermi level to the film's band edge, extrapolated to its outermost cations along the straight line of the electrostatic potential at its middle's atoms, whose slope is the field. In a polar (001) fluorite that line is fitted with a tail from each face, which falls to 31% a plane, so its field is the one that the middle would have without the faces' distortions. r²SCAN+rVV10's edges are those of a crystal that repeats the film's middle, on a Γ-centred mesh and without spin–orbit coupling. Each other method's edges are those, moved by its difference from r²SCAN+rVV10 in the bulk. r²SCAN+rVV10, PBEsol, LDA and RPBE, whose gaps are too small, are each self-consistent in the whole stack, as is TASK, whose gap is wider. The values with HSE06's edges keep r²SCAN+rVV10's potential and Fermi level in the stack. The polarisation is the Berry phase of the crystal that repeats the middle, and the displacement field adds the electrons' response to the film's field, by PBEsol's optical permittivity. A layer's offset is null where it lacks a fifth or more of the bulk's anions. A contact is a pair within 1.2 times the sum of its covalent radii, and isn't a bond where anions lie between two metals.", "known_errors": "These ideal interfaces miss our marks against measured ones, which are rough, oxidised and full of defects. Our 52 barriers with HSE06's edges are a mean of 0.6 eV (28%) off, counting three that we couldn't calculate as wholly wrong, and their changes between electrodes 0.47 eV (94%), with 71% of signs right. In GaN the Fermi level always came out too near the valence band, by up to 1.2 eV. In our own tests, HSE06 in the whole stack differed from its edges alone by a mean of 0.15 eV, and by up to 0.7 (25%). An electrode twice as thick moved two stacks' barriers by up to 0.07 eV (3%), and Quantum ESPRESSO matched VASP's PBEsol barriers to a mean of 0.01 eV (under 1%). The barriers' changes on switching also miss our mark. Eight are a mean of 0.7 eV (130%) from measured ones, which is worse than guessing no change. SrRuO₃'s screening length on BaTiO₃ is 2.1 and 3.4 times two measured ones. An electrode twice as thick moved two stacks' changes by 0.05 eV (14 and 10%). Faces of nearly the same energy can have very different barriers, and the search can miss a lower one. Between HfO₂, Hf₀.₅Zr₀.₅O₂ and ZrO₂ on one electrode, beyond the usual shift between those films, 30% of the barriers differed by over 0.25 eV (14% of their mean), and the worst by 2.5 eV, which can reverse the change on switching. So such a difference may come from the face that was found, and not from the film or electrode.", "doubts": ["The electrode is strained by up to 5.5%.", "Some of these results are doubtful; see the notes after them."], "the_film's_bulk": {"lattice": "stress-free", "atoms_in_its_cell": 28, "that_cell's_r²SCAN+rVV10_edges_A": [8.015, 8.035, 4.827], "angles_deg": [90.0, 90.0, 120.0], "gaps_eV": {"r²SCAN+rVV10": 5.15, "PBEsol": 4.47, "LDA": 4.57, "RPBE": 4.58, "TASK": 6.17, "HSE06": 5.92}, "the_polar_phase's_r²SCAN+rVV10_polarisation_across_the_film_uC_per_cm2": 138.1, "its_PBEsol_optical_permittivity": 4.79}, "the_electrodes": {"crystal": "NiAs-type WN", "face": "N-ended WN(0001)", "r²SCAN+rVV10_bulk_a_b_c_A": [2.826, 2.826, 5.783], "principal_strains_to_fit_the_film_percent": [-5.2, -5.5], "atomic_planes": 7, "atoms_in_its_first_plane": {"N": 9}}, "on_switching": {"about": "The downward state is the upward one inverted. Each polarity has its own lowest interfaces, so these include any change in their bonding or registry, which a real electrode may not follow. The effective screening length is ε₀ times the barrier's change over the displacement field's, and is negative where that bonding outweighs the imperfect screening.", "either_electrode": {"electron_barrier_with_the_polarisation_pointing_away_less_towards_it_eV": {"the_methods_agree_in_sign": "yes", "r²SCAN+rVV10_with_spin": -0.56}}}, "polarised_upwards": {"outcome": "It stays polar, with 101% of the bulk's polarisation across its middle.", "between_the_outermost_cation_planes_A": 16.96, "barriers_at_the_bottom_and_top_eV": {"HSE06's edges on r²SCAN+rVV10's line-up": {"for_electrons": [4.37, 4.89], "for_holes": [1.55, 1.03]}, "r²SCAN+rVV10": {"for_electrons": [4.25, 4.77], "for_holes": [0.9, 0.38]}, "PBEsol": {"for_electrons": [3.65, 4.1], "for_holes": [0.81, 0.36]}, "LDA": {"for_electrons": [3.77, 4.21], "for_holes": [0.8, 0.35]}, "RPBE": {"for_electrons": [3.75, 4.2], "for_holes": [0.83, 0.38]}, "TASK": {"for_electrons": [5.19, 5.79], "for_holes": [0.98, 0.38]}, "PBEsol_on_a_finer_k-mesh": {"for_electrons": [3.65, 4.1], "for_holes": [0.81, 0.37]}, "r²SCAN+rVV10_with_spin": {"for_electrons": [4.21, 4.77], "for_holes": [0.94, 0.38]}}, "r²SCAN+rVV10_in_the_middle": {"upward_polarisation_of_its_structure_at_no_field_uC_per_cm2": 139.5, "upward_displacement_field_uC_per_cm2": 140.8, "strain_across_the_film_percent": 0.1}, "r²SCAN+rVV10_cation_planes_from_the_bottom": {"height_A": [0.0, 2.41, 4.83, 7.24, 9.66, 12.08, 14.5, 16.96], "cations'_offset_above_their_layer's_anions_A": [0.41, 0.54, 0.56, 0.56, 0.56, 0.56, 0.57, 0.6], "that_offset_in_the_bulk_A": [0.56, 0.56, 0.56, 0.56, 0.56, 0.56, 0.56, 0.56], "states_at_the_Fermi_level_per_eV_and_cation": [0.005, 0.012, 0.0011, 0.00034, 0.00056, 0.0014, 0.0039, 0.004], "cations'_mean_Bader_charge_e": [2.38, 2.37, 2.36, 2.36, 2.36, 2.36, 2.36, 2.39]}, "r²SCAN+rVV10_interfaces": {"bottom": {"outermost_cations_to_the_electrode's_first_plane_A": 2.04, "that_plane's_buckling_A": 0.19, "outermost_non-metals'_heights_beyond_those_cations_A": {"N": [-0.11, 0.03, 0.54, 0.59, 0.59, 0.61, 0.63]}, "contacts_from_the_film_to_the_electrode": [{"pair": "N–N", "per_nm2": 9.0, "shortest_and_mean_A": [1.43, 1.45]}, {"pair": "Al–N", "per_nm2": 5.4, "shortest_and_mean_A": [1.95, 1.98]}, {"pair": "Al–W", "per_nm2": 3.6, "shortest_and_mean_A": [3.37, 3.38]}], "Bader_charge_of_the_electrode's_nearer_half_e_per_nm2": -2.85, "outermost_non-metals'_mean_Bader_charges_e": {"N": -1.64}, "search": "PET-MAD relaxed 192 structures, and DFT tried 2. In J/m² over the chosen one they had 0.00, 0.38 in r²SCAN+rVV10, roughly, and 0.00, 0.25 on PET-MAD."}, "top": {"outermost_cations_to_the_electrode's_first_plane_A": 1.82, "that_plane's_buckling_A": 0.11, "outermost_non-metals'_heights_beyond_those_cations_A": {"N": [-0.81, -0.59, -0.58, -0.57, -0.57, -0.56, -0.54]}, "contacts_from_the_film_to_the_electrode": [{"pair": "Al–N", "per_nm2": 17.9, "shortest_and_mean_A": [1.94, 2.11]}, {"pair": "Al–W", "per_nm2": 10.8, "shortest_and_mean_A": [2.94, 3.19]}], "Bader_charge_of_the_electrode's_nearer_half_e_per_nm2": -7.94, "outermost_non-metals'_mean_Bader_charges_e": {"N": -2.31}, "search": "Of 192 structures relaxed on PET-MAD, no other was distinct and low enough to try in DFT."}}, "r²SCAN+rVV10_structure": {"formula": "N92B8Al48W27", "cell_A": [[8.015, 0.0, 0.0], [-4.021, 6.956, 0.0], [-3.785, 2.234, 29.416]], "only_these_atoms_are_printed": "those from 0.7 Å inside the outermost cations' planes to 3.7 Å outside", "atoms_x_y_z_A": "W 5.19 0.05 -3.43; W 3.84 2.39 -3.39; W 1.14 2.36 -3.37; W 2.50 4.68 -3.36; W 2.53 0.08 -3.36; W 7.83 0.06 -3.35; W 5.17 4.73 -3.34; W 6.49 2.38 -3.34; W -0.17 4.69 -3.33; N 2.47 6.21 -2.14; N 5.16 1.58 -2.12; N 2.51 1.63 -2.12; N 3.85 3.93 -2.08; N -0.07 6.25 -2.02; N 1.16 3.82 -2.01; N -1.55 3.98 -2.00; N -2.81 6.42 -1.95; N -0.32 1.51 -1.94; N 0.27 6.33 -0.63; N 1.19 3.52 -0.61; N -1.73 4.13 -0.59; N -2.63 6.91 -0.59; N 7.28 1.26 -0.54; Al 5.20 1.08 -0.22; Al 2.23 1.83 -0.20; Al 4.37 4.01 -0.11; N 3.39 5.60 -0.03; Al 1.66 5.18 0.08; N 3.92 2.30 0.11; Al -0.47 2.97 0.12; Al -1.33 5.86 0.16; B -3.98 6.91 0.18; N -1.35 6.15 16.38; N 2.19 1.76 16.38; N 5.19 0.98 16.39; N 4.50 3.92 16.40; N -0.62 3.04 16.41; N 1.69 4.96 16.43; B 1.68 0.34 16.51; Al 3.49 5.36 16.90; Al 6.93 1.30 16.90; Al 1.14 3.24 17.09; Al -1.82 4.35 17.10; Al 0.50 6.34 17.12; Al 3.95 2.23 17.12; N 2.73 3.08 18.73; N 4.05 0.73 18.75; N 5.44 3.07 18.76; N 4.03 5.41 18.76; N 6.77 0.78 18.76; N -1.27 5.32 18.80; N 1.41 0.73 18.81; N 0.14 3.09 18.83; N 1.34 5.45 18.84; W 4.07 2.30 20.06; W 2.72 4.63 20.07; W -1.29 6.92 20.08; W -3.95 6.94 20.09; W -1.25 2.31 20.09; W -2.63 4.61 20.09; W 1.43 2.28 20.11; W 5.42 0.01 20.11; W 0.07 4.62 20.14"}}, "notes_on_the_results": {"doubts": ["In this stack, the bottom electrode's plane 1, counted from the film, slid over the next by 1.5 Å, out of its crystal's stacking.", "In this stack, the top electrode's plane 1, counted from the film, slid over the next by 1.5 Å, out of its crystal's stacking."]}, "run_times": ["r²SCAN+rVV10 relaxation of the film's bulk crystal in VASP (28 atoms): 6,604 s on 32 vCPUs (AMD EPYC).", "r²SCAN+rVV10, PBEsol, LDA, RPBE, TASK band edges of the film's bulk crystal in VASP (28 atoms): 261 s on 32 vCPUs (Intel Xeon).", "HSE06 band edges of the film's bulk crystal in VASP (28 atoms): 4,354 s on 32 vCPUs (AMD EPYC).", "r²SCAN+rVV10 Berry phases and PBEsol optical permittivity of the film's bulk crystal in VASP (28 atoms): 1,156 s on 32 vCPUs (AMD EPYC).", "r²SCAN+rVV10 relaxation of an electrode's bulk crystal in VASP (4 atoms): 289 s on 16 vCPUs (Intel Xeon).", "search for an interface's structure with the learned potential PET-MAD, 2 runs (119 atoms): 468 to 739 s each on 32 vCPUs (AMD EPYC, Intel Xeon).", "first relaxation of a capacitor with the learned potential PET-MAD, 3 runs (147 to 175 atoms): 35 to 37 s each on 8 vCPUs (AMD EPYC).", "r²SCAN+rVV10 relaxation of a capacitor in VASP, with steps from PET-MAD, 3 runs (147 to 175 atoms): 1,428 to 2,928 s each on 32 vCPUs (AMD EPYC, Intel Xeon).", "r²SCAN+rVV10 single point of a capacitor in VASP, with Bader charges by critic2 (175 atoms): 706 s on 32 vCPUs (AMD EPYC).", "PBEsol, LDA, RPBE single points of a capacitor in VASP (175 atoms): 1,131 s on 32 vCPUs (AMD EPYC).", "PBEsol single point of a capacitor in VASP (175 atoms): 878 s on 32 vCPUs (AMD EPYC).", "r²SCAN+rVV10 single point of a capacitor with spin in VASP (175 atoms): 2,200 s on 32 vCPUs (Intel Xeon).", "TASK single point of a capacitor in VASP (175 atoms): 806 s on 32 vCPUs (AMD EPYC).", "r²SCAN+rVV10 band edges and Berry phase of a crystal that repeats the film's middle in VASP (28 atoms): 237 s on 32 vCPUs (AMD EPYC)."]}